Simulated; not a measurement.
{"formula": "Sb11S18", "space_group": "P1", "property": "Mössbauer parameters", "of": {"nucleus": "121Sb"}, "method": {"name": "r²SCAN+rVV10", "program": "dft", "known_error": "In our tests its isomer shifts missed 16 measured ones by 0.5 mm/s on average, and its quadrupole couplings missed 83 measured ones of various elements, three of them Sb's, by 10% in the median."}, "notes": ["The parameters are for atoms at rest. Velocities are for the γ ray of 37.13 keV. The coupling is eQVzz, for the ground level's tabulated quadrupole moment Q of −543 mb (Stone, IAEA, INDC(NDS)-0833, 2021). A site's number counts its element's sites in the structure's order.", "The isomer shift is against InSb, from the density at the nucleus by a straight line that is fitted to the measured shifts of 16 sites. In our tests that line put InSb itself at +0.47 mm/s, and not at zero. How well it ranks similar crystals hasn't been tested.", "Spin–orbit coupling is left out, which can move the gradients at and beside Sb. In our tests it moved some heavy elements' by next to nothing, and Bi's in Bi₂Se₃ by over half."], "caution": "The crystal's structure or ground state is in some doubt; see the notes after the results.", "structure": {"cell": {"a": 6.641, "b": 7.937, "c": 15.175, "alpha": 75.84, "beta": 80.99, "gamma": 72.31}, "sites": [["Sb", "1a", 0, 0, 0], ["Sb", "1a", -0.0117, 0.7154, 0.2305], ["Sb", "1a", 0.0585, 0.1747, 0.1994], ["Sb", "1a", 0.1791, 0.3671, 0.6889], ["Sb", "1a", 0.1861, 0.8898, 0.6675], ["Sb", "1a", 0.3723, 0.2019, 0.4107], ["Sb", "1a", 0.6087, 0.9483, 0.8194], ["Sb", "1a", 0.6215, 0.473, 0.8041], ["Sb", "1a", 0.7425, 0.7859, 0.5426], ["Sb", "1a", 0.7582, 0.3037, 0.5331], ["Sb", "1a", 0.9584, 0.5199, 0.9929], ["S", "1a", 0.1877, 0.8828, 0.2944], ["S", "1a", 0.2073, 0.6947, 0.0844], ["S", "1a", 0.244, 0.1711, 0.0534], ["S", "1a", 0.2981, 0.3174, 0.248], ["S", "1a", 0.3376, 0.2508, 0.8427], ["S", "1a", 0.3422, 0.7741, 0.8431], ["S", "1a", 0.4512, 0.0751, 0.6202], ["S", "1a", 0.446, 0.6193, 0.6076], ["S", "1a", 0.6408, 0.3778, 0.3777], ["S", "1a", 0.617, 0.9046, 0.3906], ["S", "1a", 0.6826, 0.8459, 0.9839], ["S", "1a", 0.6889, 0.3702, 0.9665], ["S", "1a", 0.7822, 0.031, 0.151], ["S", "1a", 0.7885, 0.4664, 0.1542], ["S", "1a", 0.9181, 0.6427, 0.7531], ["S", "1a", 0.9167, 0.1863, 0.7373], ["S", "1a", 1.0046, 0.5029, 0.4931], ["S", "1a", 1.0288, 1.012, 0.5072]], "relaxed_in": "r²SCAN+rVV10", "starting_structure": "a calculated one from the Alexandria database"}, "values": {"sites": {"Sb1": {"isomer_shift_mm_per_s": -6.11, "quadrupole_coupling_mm_per_s": 8.13, "Vzz_1e21_V_per_m2": -18.5, "asymmetry": 0.31, "Vzz_axis": "at 42° to its shortest bond (to S)"}, "Sb2": {"isomer_shift_mm_per_s": -5.53, "quadrupole_coupling_mm_per_s": 10.65, "Vzz_1e21_V_per_m2": -24.3, "asymmetry": 0.23, "Vzz_axis": "at 36° to its shortest bond (to S)"}, "Sb3": {"isomer_shift_mm_per_s": 1.8, "quadrupole_coupling_mm_per_s": -4.72, "Vzz_1e21_V_per_m2": 10.8, "asymmetry": 0.6, "Vzz_axis": "at 82° to its shortest bond (to S)"}, "Sb4": {"isomer_shift_mm_per_s": -6.04, "quadrupole_coupling_mm_per_s": 4.61, "Vzz_1e21_V_per_m2": -10.5, "asymmetry": 0.01, "Vzz_axis": "at 28° to its shortest bond (to S)"}, "Sb5": {"isomer_shift_mm_per_s": -6.23, "quadrupole_coupling_mm_per_s": 3.4, "Vzz_1e21_V_per_m2": -7.75, "asymmetry": 0.49, "Vzz_axis": "at 39° to its shortest bond (to S)"}, "Sb6": {"isomer_shift_mm_per_s": -4.98, "quadrupole_coupling_mm_per_s": 6.58, "Vzz_1e21_V_per_m2": -15.0, "asymmetry": 0.05, "Vzz_axis": "at 54° to its shortest bond (to S)"}, "Sb7": {"isomer_shift_mm_per_s": -5.61, "quadrupole_coupling_mm_per_s": 6.48, "Vzz_1e21_V_per_m2": -14.8, "asymmetry": 0.33, "Vzz_axis": "at 48° to its shortest bond (to S)"}, "Sb8": {"isomer_shift_mm_per_s": -6.47, "quadrupole_coupling_mm_per_s": 6.89, "Vzz_1e21_V_per_m2": -15.7, "asymmetry": 0.06, "Vzz_axis": "at 12° to its shortest bond (to S)"}, "Sb9": {"isomer_shift_mm_per_s": -5.62, "quadrupole_coupling_mm_per_s": 6.57, "Vzz_1e21_V_per_m2": -15.0, "asymmetry": 0.27, "Vzz_axis": "at 15° to its shortest bond (to S)"}, "Sb10": {"isomer_shift_mm_per_s": -5.07, "quadrupole_coupling_mm_per_s": 7.24, "Vzz_1e21_V_per_m2": -16.5, "asymmetry": 0.28, "Vzz_axis": "at 47° to its shortest bond (to S)"}, "Sb11": {"isomer_shift_mm_per_s": -6.12, "quadrupole_coupling_mm_per_s": 7.85, "Vzz_1e21_V_per_m2": -17.9, "asymmetry": 0.09, "Vzz_axis": "at 30° to its shortest bond (to S)"}}, "mean_isomer_shift_mm_per_s": -5.09}, "ground_state": {"method": "r²SCAN+rVV10", "program": "dft", "energy_above_hull_meV_per_atom": 84, "magnetic_order": "none"}, "notes_on_the_results": {"notes": ["By Löwdin's projections, Sb1's valence shell holds 1.88 s and 2.37 p electrons, of which the p orbital along the axis of Vzz holds 0.89 electrons, and the two across it 0.74 each on average; Sb11's valence shell holds 1.88 s and 2.36 p electrons, of which the p orbital along the axis of Vzz holds 0.87 electrons, and the two across it 0.74 each on average; Sb2's valence shell holds 1.85 s and 2.38 p electrons, of which the p orbital along the axis of Vzz holds 0.94 electrons, and the two across it 0.72 each on average. These counts move charge from anions to cations, so they compare only between sites with like neighbours, and to about 0.03 electron. In our tests such counts followed large changes of a gradient, but not always those of about 10%. In a few test crystals an s electron was worth about −19 mm/s of shift, and a p electron +1.", "The remaining notes are on the crystal's structure and ground state.", "The crystal's relaxation moved far from the starting structure.", "The ground state's Fermi level lies about 0.8 eV below a gap of about 0.5 eV, with 3 holes between them for every 29 atoms."]}, "run_times": {"this_property": ["r²SCAN+rVV10 single point with electric field gradients, 2 runs (29 atoms): 81 s (80 k-points) and 1.7 min (144 k-points) on 16 vCPUs (AMD EPYC).", "r²SCAN+rVV10 single point (29 atoms, 144 k-points): 2.5 min on 16 vCPUs (AMD EPYC).", "Together these used 89 vCPU-minutes."]}}